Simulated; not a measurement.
{"material": "amorphous La₀.₈Ti₀.₂O₁.₆ on GaN", "family": "amorphous insulators on GaN and silicon carbide", "design": {"channel": "GaN", "host": "La", "guest": "Ti", "share": 0.2, "nitrogen": 0}, "what": "one cell of amorphous La₀.₈Ti₀.₂O₁.₆", "formula": "La28Ti7O56", "method": "Quenched from the melt with the learned potential PET-MAD, which also gave the vibrations, and relaxed with its cell in r²SCAN (our DFT code). The gap with vibrations is from one snapshot, so its difference from the gap at rest is noisy. A gap is at Γ. It passes over one filled level for every 20 anions, and up to as many empty ones that are spread over fewer than ten atoms. The optical permittivity is from r²SCAN in VASP.", "check_against_measurements": {"summary": "Barriers for holes were compared with 18 photoemission values from three groups, mostly of simple oxides on GaN. A change of insulator within one group's values was 0.63 eV off, against 1.03 eV for predicting no change, but among the metal oxides alone it was hardly better than predicting no change. Barriers for electrons failed the same check (1.6 eV off, no better than no change), and oxynitrides, the interface's own dipole and the other properties are unchecked.", "properties": {"barrier for holes": {"bar": "missed, with an error in a change of 0.63 eV, where 0.5 was allowed and predicting no change gives 1.03", "least_change_taken_as_resolved": "0.65 eV"}}, "failed": {"barrier for electrons": "an error in a change of 1.63 eV, against a bar of 0.50 and 1.60 for predicting no change"}}, "known_limit": "Against 12 measured cases on GaN and SiC, ten of this method's conduction edges were within about 0.8 eV, as often high as low. MgO's was about 3 eV too low, and that of an oxide of Al and Ti 1.5 eV too high. So a change in the barrier for electrons between insulators was no better than predicting none.", "caveats": ["By our own rule, a cell is partly crystallised if its cations' strongest Bragg peak is over half a perfect crystal's. Glassy ones have 0.15 to 0.4 of it, and some lie between.", "The hybrid's gaps of these glasses can miss those of real films by about 2 eV either way. Silica's is 9.9 eV against a measured 8.9 (Afanas'ev and Stesmans, 2000), and MgO's barriers on GaN are 2.3 eV for holes and 0.1 for electrons, against a measured 1.2 and 2.8 (Supardan and colleagues, 2019)."], "quench_ps": 14.1, "partly_crystallised": true, "density_g_cm3": 5.903, "optical_permittivity_zz": 4.301, "gap_ev": {"r2scan": 3.899, "hse06": 5.008, "dielectric_dependent_pbe0": 5.604, "dielectric_dependent_pbe0_with_vibrations": 5.267}, "cations": {"La": {"anions_around": 6.893, "median_bond_angstrom": 2.475}, "Ti": {"anions_around": 4.714, "median_bond_angstrom": 1.861}}, "largest_force_left_ev_angstrom": 0.059, "structure_from_learned_potential": {"lattice_angstrom": [[11.276, 0.0, 0.0], [0.0, 11.276, 0.0], [0.0, 0.0, 11.276]], "sites_fractional": [["La", 0.0373, 0.5705, 0.7232], ["La", 0.6906, 0.566, 0.7137], ["O", 0.0712, 0.7008, 0.8877], ["O", 0.1556, 0.3644, 0.2825], ["La", 0.8763, 0.3186, 0.9672], ["O", 0.1225, 0.8574, 0.0653], ["Ti", 0.4006, 0.5883, 0.7645], ["O", 0.3403, 0.3923, 0.0835], ["La", 0.4848, 0.0596, 0.4271], ["Ti", 0.6644, 0.7126, 0.4501], ["O", 0.8569, 0.6588, 0.7642], ["O", 0.6258, 0.8646, 0.0396], ["La", 0.2051, 0.3895, 0.4992], ["Ti", 0.7507, 0.2786, 0.708], ["O", 0.3929, 0.9064, 0.5321], ["O", 0.2648, 0.1104, 0.6989], ["O", 0.7002, 0.3947, 0.3401], ["La", 0.7907, 0.9135, 0.2106], ["O", 0.1874, 0.7848, 0.4295], ["O", 0.4156, 0.9718, 0.867], ["Ti", 0.994, 0.1744, 0.3297], ["O", 0.5047, 0.4639, 0.802], ["O", 0.7342, 0.9205, 0.7445], ["O", 0.7642, 0.6573, 0.0236], ["O", 0.8484, 0.1601, 0.7983], ["O", 0.0512, 0.7516, 0.6306], ["O", 0.5581, 0.6801, 0.5934], ["O", 0.3363, 0.5139, 0.3749], ["O", 0.6473, 0.3714, 0.6082], ["O", 0.5718, 0.1506, 0.0479], ["La", 0.2561, 0.7896, 0.9264], ["La", 0.7121, 0.5536, 0.2073], ["Ti", 0.2933, 0.0774, 0.8626], ["La", 0.5315, 0.8726, 0.6913], ["O", 0.7114, 0.3791, 0.079], ["La", 0.0423, 0.0458, 0.0235], ["O", 0.6365, 0.2463, 0.8255], ["O", 0.8621, 0.0769, 0.3471], ["O", 0.3396, 0.7481, 0.7154], ["Ti", 0.0495, 0.4614, 0.2084], ["O", 0.6145, 0.016, 0.2645], ["La", 0.2056, 0.375, 0.9172], ["La", 0.3479, 0.5821, 0.1786], ["O", 0.0354, 0.5172, 0.511], ["O", 0.2951, 0.5731, 0.8831], ["O", 0.0672, 0.2209, 0.9082], ["O", 0.0991, 0.0995, 0.231], ["O", 0.6567, 0.8715, 0.4923], ["La", 0.459, 0.2528, 0.69], ["La", 0.9281, 0.8464, 0.7851], ["O", 0.9808, 0.8301, 0.2577], ["O", 0.922, 0.5428, 0.2759], ["O", 0.3601, 0.2393, 0.8724], ["O", 0.7591, 0.7397, 0.3124], ["O", 0.1364, 0.3763, 0.7124], ["O", 0.3477, 0.0324, 0.2767], ["O", 0.3462, 0.5197, 0.6266], ["La", 0.5263, 0.3497, 0.9841], ["O", 0.0272, 0.439, 0.0482], ["O", 0.5517, 0.6977, 0.8393], ["La", 0.7888, 0.0246, 0.5578], ["La", 0.516, 0.4095, 0.4272], ["Ti", 0.6164, 0.7098, 0.9899], ["La", 0.2961, 0.2256, 0.2101], ["O", 0.8405, 0.4025, 0.7621], ["O", 0.8399, 0.2279, 0.5767], ["O", 0.3488, 0.7905, 0.129], ["O", 0.9238, 0.3032, 0.2646], ["O", 0.1365, 0.5998, 0.1883], ["La", 0.9783, 0.7103, 0.0682], ["O", 0.4953, 0.2616, 0.2816], ["La", 0.1919, 0.8906, 0.2522], ["O", 0.5884, 0.0995, 0.6116], ["La", 0.8643, 0.4039, 0.4592], ["O", 0.2683, 0.0874, 0.0324], ["O", 0.7792, 0.6098, 0.5123], ["O", 0.5396, 0.5968, 0.0792], ["O", 0.5514, 0.6294, 0.359], ["La", 0.1925, 0.9084, 0.6168], ["La", 0.7103, 0.0521, 0.9147], ["La", 0.0398, 0.185, 0.6957], ["La", 0.3664, 0.6881, 0.4921], ["O", 0.988, 0.9925, 0.6255], ["La", 0.4635, 0.9811, 0.1065], ["O", 0.1575, 0.9655, 0.8423], ["O", 0.0573, 0.2283, 0.4705], ["O", 0.8368, 0.1381, 0.0637], ["O", 0.8861, 0.9018, 0.9926], ["La", 0.6981, 0.2139, 0.2187], ["O", 0.3814, 0.2629, 0.4995], ["La", 0.9843, 0.7033, 0.4236]]}, "structure_after_r2scan": {"lattice_angstrom": [[11.261, -0.112, -0.248], [-0.112, 11.195, -0.201], [-0.248, -0.201, 11.435]], "sites_fractional": [["La", 0.0249, 0.5655, 0.717], ["La", 0.6894, 0.5634, 0.7097], ["O", 0.0875, 0.6904, 0.88], ["O", 0.1429, 0.363, 0.2797], ["La", 0.8706, 0.3254, 0.9548], ["O", 0.1259, 0.8623, 0.0591], ["Ti", 0.4056, 0.5891, 0.7696], ["O", 0.3436, 0.3979, 0.0918], ["La", 0.4888, 0.0521, 0.4257], ["Ti", 0.6569, 0.7116, 0.4528], ["O", 0.8533, 0.6534, 0.7976], ["O", 0.619, 0.8725, 0.0328], ["La", 0.2045, 0.3857, 0.5017], ["Ti", 0.7439, 0.2706, 0.6964], ["O", 0.3872, 0.9088, 0.5358], ["O", 0.2564, 0.1136, 0.7011], ["O", 0.6987, 0.3981, 0.3359], ["La", 0.7921, 0.8989, 0.2052], ["O", 0.1771, 0.7884, 0.4335], ["O", 0.4112, 0.9797, 0.8663], ["Ti", 0.993, 0.1493, 0.3443], ["O", 0.5095, 0.463, 0.7982], ["O", 0.7346, 0.9114, 0.7379], ["O", 0.7692, 0.6869, 0.0556], ["O", 0.8424, 0.1531, 0.7824], ["O", 0.039, 0.7497, 0.631], ["O", 0.5528, 0.6752, 0.5872], ["O", 0.3363, 0.5095, 0.3784], ["O", 0.6379, 0.3671, 0.604], ["O", 0.575, 0.1533, 0.0404], ["La", 0.2615, 0.7933, 0.9251], ["La", 0.7188, 0.557, 0.2111], ["Ti", 0.2906, 0.0844, 0.8645], ["La", 0.5287, 0.8745, 0.6904], ["O", 0.7164, 0.3871, 0.0769], ["La", 0.0436, 0.0534, 0.0244], ["O", 0.6472, 0.2598, 0.8287], ["O", 0.8802, 0.0322, 0.3621], ["O", 0.3427, 0.7469, 0.719], ["Ti", 0.0632, 0.4787, 0.2057], ["O", 0.6202, 0.0183, 0.2615], ["La", 0.2051, 0.3857, 0.9223], ["La", 0.368, 0.5922, 0.1837], ["O", 0.0381, 0.5156, 0.5079], ["O", 0.3146, 0.5768, 0.8931], ["O", 0.062, 0.2305, 0.9097], ["O", 0.0963, 0.0904, 0.235], ["O", 0.6359, 0.872, 0.4914], ["La", 0.4538, 0.253, 0.6887], ["La", 0.9282, 0.8477, 0.7835], ["O", 0.9799, 0.8119, 0.2395], ["O", 0.9292, 0.5345, 0.275], ["O", 0.3582, 0.2498, 0.8706], ["O", 0.7655, 0.7446, 0.3318], ["O", 0.1345, 0.3816, 0.7174], ["O", 0.3472, 0.0301, 0.2763], ["O", 0.3403, 0.5171, 0.6318], ["La", 0.5258, 0.3554, 0.9802], ["O", 0.0242, 0.4534, 0.0472], ["O", 0.5604, 0.6962, 0.8365], ["La", 0.7887, 0.0153, 0.5581], ["La", 0.518, 0.4072, 0.4249], ["Ti", 0.6218, 0.7154, 0.9899], ["La", 0.295, 0.2297, 0.2169], ["O", 0.8452, 0.3981, 0.7418], ["O", 0.8293, 0.2202, 0.5628], ["O", 0.3546, 0.793, 0.1274], ["O", 0.9014, 0.2664, 0.2924], ["O", 0.1525, 0.6142, 0.193], ["La", 0.9843, 0.7061, 0.0498], ["O", 0.4951, 0.2527, 0.2812], ["La", 0.1903, 0.8808, 0.2504], ["O", 0.5908, 0.1042, 0.6232], ["La", 0.8661, 0.3952, 0.4574], ["O", 0.271, 0.104, 0.0323], ["O", 0.7754, 0.6122, 0.5197], ["O", 0.5481, 0.6008, 0.0732], ["O", 0.551, 0.6279, 0.347], ["La", 0.1878, 0.9125, 0.6197], ["La", 0.7105, 0.0539, 0.9083], ["La", 0.0364, 0.1892, 0.6977], ["La", 0.3523, 0.6822, 0.5015], ["O", 0.9875, 0.9903, 0.6271], ["La", 0.4631, 0.9909, 0.1073], ["O", 0.1553, 0.9702, 0.8436], ["O", 0.0641, 0.2176, 0.4799], ["O", 0.8402, 0.1498, 0.0515], ["O", 0.8873, 0.91, 0.9809], ["La", 0.6989, 0.2159, 0.2107], ["O", 0.3809, 0.2599, 0.4958], ["La", 0.9775, 0.7041, 0.4213]]}, "run_times": ["r²SCAN and HSE06 on the channel's crystal in our DFT code (4 atoms): 11 s on 16 vCPUs (Intel Xeon).", "melt, quench and vibrations of the glass with PET-MAD, 6 runs (91 atoms): 893 to 1,368 s each on 4 vCPUs (AMD EPYC, Intel Xeon).", "r²SCAN relaxation of the glass in our DFT code, 6 runs (91 atoms): 183 to 804 s each on 16 vCPUs (AMD EPYC, Intel Xeon).", "levels of the glass in our DFT code, once with HSE06 and twice with dielectric-dependent PBE0, 6 runs (91 atoms): 216 to 385 s each on 16 vCPUs (AMD EPYC).", "melt and quench of the insulator on the channel with PET-MAD, 10 runs (281 atoms): 567 to 2,138 s each on 16 vCPUs (AMD EPYC, Intel Xeon).", "r²SCAN relaxation of the stack in our DFT code, 10 runs (371 atoms): 647 to 1,999 s each on 16 vCPUs (AMD EPYC, Intel Xeon)."]}